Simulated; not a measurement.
{"formula": "RbBH4", "space_group": "F-43m", "property": "relaxed structure and ground state", "method": {"name": "B3LYP", "program": "dft", "in_general": "The crystal is relaxed with density functional theory in a plane-wave PAW code, using B3LYP, a hybrid functional that was fitted to molecules, with a fifth of exact exchange, with spin. DFT starts from a learned potential's guess (PET-MAD or PET-OMat) where that lies near the starting structure, and from the starting structure too where the guess goes far. A few collinear magnetic orders are tried wherever a moment survives, and the relaxation keeps the starting symmetry unless such an order lowers it. All this is at 0 K, for perfectly ordered crystals, without zero-point energy, spin–orbit coupling, a Hubbard U or long-range dispersion forces. Here r²SCAN relaxes each crystal first and searches its magnetic orders. B3LYP then relaxes it again on a coarser k-mesh, and its energy is corrected to the usual mesh by the change that r²SCAN shows between the two. In HSE06, where we tested it, that leaves an error of about 2 meV per atom in an insulator, and up to 20 in a metal. Where both functionals give a crystal no moments and a gap of over 0.15 eV, and r²SCAN shows that the coarser mesh displaces its structure, that is corrected in the same way.", "caveats": ["At room temperature it is cubic, with its BH₄ ions oriented at random. This is an ordered cubic model, in which they all have the same orientation."]}, "structure": {"cell": {"a": 7.082}, "sites": [["Rb", "4a", 0, 0, 0], ["B", "4b", 0.5, 0.5, 0.5], ["H", "16e", 0.4005, 0.4005, 0.4005]], "relaxed_in": "B3LYP", "starting_structure": "a calculated one from the Materials Project", "before_relaxation": {"space_group": "F-43m", "cell": {"a": 6.906}, "sites": [["Rb", "4a", 0, 0, 0], ["B", "4b", 0.5, 0.5, 0.5], ["H", "16e", 0.3976, 0.3976, 0.3976]]}}, "values": {"volume_Å3_per_atom": 14.8, "density_g_per_cm3": 1.88, "formation_energy_eV_per_atom": -0.478, "band_gap_eV": 7.79, "least_direct_gap_eV": 7.79, "magnetic_order": "none"}, "notes_on_the_results": {"notes": ["Relaxed RbBH₄: space group F-43m, 6 atoms in the primitive cell, 14.80 Å³ per atom, 1.88 g/cm³", "Neighbours: Rb has 12 H at 3.01 Å. B has 4 H at 1.22 Å. H has 1 B at 1.22 Å and 3 Rb at 3.01 Å.", "Formation energy: −0.478 eV per atom, from bcc Rb (space group Im-3m), α-rhombohedral B (space group R-3m) and H₂ molecules.", "Magnetism: no moments.", "r²SCAN had relaxed the crystal to 13.88 Å³ per atom.", "Band gap (B3LYP): 7.79 eV, direct, at Γ. On this structure r²SCAN's gap is 6.57 eV, from Γ to X, and its least direct gap is 6.63 eV."]}, "run_times": {"this_calculation": ["The learned potential PET-MAD, first guess at the structure, which DFT may not use (6 atoms): 17 s on 4 vCPUs (Intel Xeon).", "r²SCAN single point, 4 runs (6 atoms): from 3 s (4×4×4 k-mesh) to 8 s (5×5×5 k-mesh, spin-polarised) on 4 vCPUs (Intel Xeon), summing to 22 s.", "r²SCAN relaxation (6 atoms, 5×5×5 k-mesh, 4 steps): 6 s on 4 vCPUs (Intel Xeon).", "B3LYP relaxation (6 atoms, 4×4×4 k-mesh, 6 steps): 19 s on 16 vCPUs (Intel Xeon).", "r²SCAN single point with band energies, 2 runs (6 atoms, 5×5×5 k-mesh): 4 s (bands at 5 k-points) and 5 s (bands at 29 k-points) on 4 vCPUs (Intel Xeon).", "B3LYP single point (6 atoms, 4×4×4 k-mesh): 5 s on 16 vCPUs (AMD EPYC).", "Together these used 10 vCPU-minutes."]}}